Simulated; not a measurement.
{"formula": "C18H18N2", "space_group": "P-1", "property": "band gap", "method": {"name": "HSE06, without phonons or spin–orbit coupling, but for the values that name the coupling", "program": "dft", "known_error": ""}, "notes": ["HSE06's band edges were sought on its k-mesh, at points where the ground state's bands lie at or near their edges, and where its own levels pointed to a narrower gap. So a place that symmetry doesn't fix is usually taken from those bands, and is only rough.", "Coordinates of k are in the reciprocal axes of the conventional cell."], "values": {"band_gap_eV": 3.44, "gap_type": "indirect", "valence_top_at": "zone-boundary point k = (0, 0, 0.5)", "conduction_bottom_at": "near k = (0.07, 0.06, 0.13)", "least_direct_gap_eV": 3.51, "least_direct_gap_at": "zone-boundary point k = (0, 0, 0.5)", "band_gap_with_spin_orbit_eV": 3.44}, "structure": {"cell": {"a": 6.051, "b": 6.231, "c": 9.466, "alpha": 101.47, "beta": 100.55, "gamma": 92.02}, "sites": [["C", "2i", 0.0445, 0.3437, 0.3839], ["C", "2i", 0.0924, 0.1832, 0.2664], ["C", "2i", 0.1255, 0.7059, 0.5411], ["C", "2i", 0.1383, 0.0468, 0.168], ["C", "2i", 0.1708, 0.5488, 0.4248], ["C", "2i", 0.2588, 0.9235, 0.5861], ["C", "2i", 0.2865, 0.469, 0.9289], ["C", "2i", 0.354, 0.5985, 0.3462], ["C", "2i", 0.4131, 0.2932, 0.9532], ["H", "2i", 0.1123, 0.4425, 0.8704], ["H", "2i", 0.1817, 0.9278, 0.0806], ["H", "2i", 0.173, 0.0455, 0.6513], ["H", "2i", 0.2877, 0.9847, 0.4903], ["H", "2i", 0.3122, 0.7321, 0.2887], ["H", "2i", 0.3411, 0.1249, 0.9142], ["H", "2i", 0.3822, 0.4553, 0.2665], ["H", "2i", 0.4248, 0.9098, 0.652], ["H", "2i", 0.5128, 0.653, 0.4234], ["N", "2i", 0.3728, 0.6764, 0.9756]], "relaxed_in": "r²SCAN+rVV10", "starting_structure": "a measured one from the Crystallography Open Database"}, "ground_state": {"method": "r²SCAN+rVV10", "program": "dft", "energy_above_hull_meV_per_atom": 254, "band_gap_eV": 2.63, "magnetic_order": "none"}, "notes_on_the_results": {"notes": ["At their nearest, the two edges' k-points lie 0.25 Å⁻¹ apart.", "Spin–orbit coupling doesn't change the gap in r²SCAN on this structure, and so is taken not to change HSE06's.", "The remaining notes are on the crystal's structure and ground state.", "Its volume ends 8% smaller than in the measured structure from which it began. The calculation leaves out thermal and zero-point expansion."]}, "run_times": {"this_property": ["HSE06 single point with band energies (38 atoms, 36 k-points, bands at 6 k-points): 23 s on 16 vCPUs (AMD EPYC).", "r²SCAN single point, 2 runs (38 atoms): 5 s (36 k-points) and 7 s (120 k-points) on 16 vCPUs (AMD EPYC).", "r²SCAN single point with band energies, 3 runs (38 atoms, 36 k-points): from 6 s (bands at 29 k-points) to 12 s (bands at 145 k-points) on 16 vCPUs (AMD EPYC), summing to 24 s.", "r²SCAN+SOC single point with band energies (38 atoms, 36 k-points, with a search for the band edges over many further k-points): 16 s on 16 vCPUs (AMD EPYC).", "Together these used 20 vCPU-minutes.", "Of these, the runs added for a study of the band edges with spin–orbit coupling (methods run: r²SCAN, r²SCAN+SOC) used 14 vCPU-minutes.", "A calculation may also rest on runs that weren't added for it."]}}